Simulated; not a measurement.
{"formula": "CoP2", "space_group": "P2_1/c", "property": "the band gap in LAK, TASK, mTASK or HLE17, semilocal stand-ins for a hybrid", "method": {"name": "a meta-GGA made for gaps, starting from the crystal as relaxed in r²SCAN", "program": "VASP 6.6.1", "settings": {"functional": "TASK"}, "run_in": "TASK", "in_general": "Each meta-GGA is self-consistent on the ground state's structure and magnetic order, without spin–orbit coupling. In our tests against measured gaps, mean errors for s–p semiconductors and wide-gap insulators were: TASK +0.1 and −0.5 eV, mTASK +0.4 and +0.5, LAK −0.2 and −2.4, HLE17 −0.3 and −1.7, and r²SCAN −0.6 and −2.5. All were low for oxides with empty d shells, and TASK averaged −0.7 in oxides and fluorides. VASP gives the levels, and our own scripts find the band edges. Any check in GPAW calls Libxc through a wrapper of our own for LAK and HLE17, and makes some of its PAW files afresh."}, "values": {"band_gap_in_TASK_in_eV": 0.6, "excess_of_the_least_direct_gap_over_the_band_gap_in_TASK_in_eV": 0.02}, "structure": {"cell": {"a": 5.519, "b": 5.523, "c": 5.586, "beta": 114.34}, "sites": [["Co", "4e", 0.2279, 0.0019, 0.2123], ["P", "4e", 0.1607, 0.1279, 0.8187], ["P", "4e", 0.3424, 0.6262, 0.1327]], "relaxed_in": "r²SCAN", "starting_structure": "a measured one from the Crystallography Open Database"}, "notes_on_the_results": {"notes": ["Band gap in TASK, by VASP, on the structure that r²SCAN gave: 0.60 eV, indirect, from the zone-boundary point k = (0.5, 0, 0) to a point near k = (0.05, 0, 0.2). The least direct gap is 0.63 eV, at the zone-boundary point k = (0.5, 0, 0). Here k is in the reciprocal axes of the conventional cell.", "Band gap in r²SCAN itself, by our DFT code in the ground state: 0.56 eV, indirect, from the zone-boundary point k = (0.5, 0, 0) to a point near k = (0.04, 0, 0.22)."]}, "run_times": {"this_calculation": ["VASP, TASK ground state and band-edge search (12 atoms, 128 k-points): 9.1 min on 16 vCPUs (Intel Xeon)."]}}